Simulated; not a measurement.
{"material": "amorphous B₀.₆Al₀.₄O₀.₉₁N₀.₃₉ on 4H-SiC", "family": "amorphous insulators on GaN and silicon carbide", "design": {"channel": "4H-SiC", "host": "B", "guest": "Al", "share": 0.4, "nitrogen": 0.3}, "what": "one cell of amorphous B₀.₆Al₀.₄O₀.₉₁N₀.₃₉", "formula": "Al24B36N24O54", "method": "Quenched from the melt with the learned potential PET-MAD, which also gave the vibrations, and relaxed with its cell in r²SCAN (our DFT code). The gap with vibrations is from one snapshot, so its difference from the gap at rest is noisy. A gap is at Γ. It passes over one filled level for every 20 anions, and up to as many empty ones that are spread over fewer than ten atoms. The optical permittivity is from r²SCAN in VASP.", "check_against_measurements": {"summary": "Barriers for holes were compared with 18 photoemission values from three groups, mostly of simple oxides on GaN. A change of insulator within one group's values was 0.63 eV off, against 1.03 eV for predicting no change, but among the metal oxides alone it was hardly better than predicting no change. Barriers for electrons failed the same check (1.6 eV off, no better than no change), and oxynitrides, the interface's own dipole and the other properties are unchecked.", "properties": {"barrier for holes": {"bar": "missed, with an error in a change of 0.63 eV, where 0.5 was allowed and predicting no change gives 1.03", "least_change_taken_as_resolved": "0.65 eV"}}, "failed": {"barrier for electrons": "an error in a change of 1.63 eV, against a bar of 0.50 and 1.60 for predicting no change"}}, "known_limit": "Against 12 measured cases on GaN and SiC, ten of this method's conduction edges were within about 0.8 eV, as often high as low. MgO's was about 3 eV too low, and that of an oxide of Al and Ti 1.5 eV too high. So a change in the barrier for electrons between insulators was no better than predicting none.", "caveats": ["By our own rule, a cell is partly crystallised if its cations' strongest Bragg peak is over half a perfect crystal's. Glassy ones have 0.15 to 0.4 of it, and some lie between.", "The hybrid's gaps of these glasses can miss those of real films by about 2 eV either way. Silica's is 9.9 eV against a measured 8.9 (Afanas'ev and Stesmans, 2000), and MgO's barriers on GaN are 2.3 eV for holes and 0.1 for electrons, against a measured 1.2 and 2.8 (Supardan and colleagues, 2019)."], "quench_ps": 14.7, "partly_crystallised": false, "density_g_cm3": 2.285, "optical_permittivity_zz": 2.633, "gap_ev": {"r2scan": 4.293, "hse06": 5.232, "dielectric_dependent_pbe0": 6.976, "dielectric_dependent_pbe0_with_vibrations": 6.748}, "cations": {"Al": {"anions_around": 4.208, "median_bond_angstrom": 1.819}, "B": {"anions_around": 2.944, "median_bond_angstrom": 1.414}}, "largest_force_left_ev_angstrom": 0.056, "structure_from_learned_potential": {"lattice_angstrom": [[11.739, 0.0, 0.0], [0.0, 11.739, 0.0], [0.0, 0.0, 11.739]], "sites_fractional": [["O", 0.8004, 0.4504, 0.6926], ["B", 0.9936, 0.1526, 0.5028], ["O", 0.8904, 0.1372, 0.4433], ["O", 0.1571, 0.9983, 0.7797], ["O", 0.2275, 0.3213, 0.4809], ["Al", 0.3845, 0.0239, 0.2156], ["B", 0.5975, 0.0667, 0.809], ["Al", 0.7101, 0.8768, 0.9126], ["B", 0.4999, 0.6747, 0.7109], ["O", 0.0301, 0.6753, 0.8257], ["O", 0.9966, 0.8817, 0.9259], ["O", 0.8032, 0.1417, 0.6877], ["O", 0.0145, 0.5442, 0.638], ["Al", 0.176, 0.0586, 0.6506], ["O", 0.0266, 0.2707, 0.4824], ["N", 0.5991, 0.1282, 0.7018], ["N", 0.3319, 0.1932, 0.9552], ["O", 0.1634, 0.7861, 0.0693], ["Al", 0.0597, 0.0149, 0.8858], ["O", 0.3357, 0.8543, 0.9008], ["B", 0.3506, 0.6327, 0.2811], ["Al", 0.8495, 0.979, 0.448], ["Al", 0.4788, 0.7912, 0.136], ["B", 0.0554, 0.7577, 0.0949], ["O", 0.7462, 0.0559, 0.1806], ["N", 0.2352, 0.8038, 0.4492], ["B", 0.9145, 0.8302, 0.2607], ["O", 0.5821, 0.454, 0.3737], ["O", 0.7013, 0.9684, 0.4021], ["Al", 0.8176, 0.9775, 0.727], ["B", 0.1481, 0.5781, 0.2638], ["B", 0.4274, 0.1646, 0.8764], ["O", 0.6637, 0.5921, 0.9527], ["N", 0.4536, 0.2464, 0.7862], ["O", 0.8545, 0.68, 0.6285], ["Al", 0.4037, 0.0604, 0.5009], ["O", 0.6893, 0.2975, 0.6273], ["O", 0.529, 0.071, 0.2301], ["B", 0.9917, 0.5596, 0.1163], ["N", 0.418, 0.5209, 0.2607], ["O", 0.7764, 0.839, 0.7784], ["O", 0.9651, 0.257, 0.7408], ["N", 0.3302, 0.394, 0.8806], ["B", 0.22, 0.142, 0.9461], ["B", 0.914, 0.9267, 0.9911], ["O", 0.9787, 0.3004, 0.2652], ["B", 0.1169, 0.733, 0.7654], ["O", 0.7839, 0.3448, 0.2941], ["N", 0.0534, 0.1501, 0.1445], ["Al", 0.8895, 0.5634, 0.7242], ["B", 0.6318, 0.3452, 0.0959], ["N", 0.9979, 0.6572, 0.0393], ["O", 0.3351, 0.0847, 0.3552], ["O", 0.9357, 0.0583, 0.7934], ["O", 0.402, 0.4758, 0.4646], ["N", 0.3897, 0.92, 0.1029], ["B", 0.4923, 0.1911, 0.6788], ["O", 0.8491, 0.9401, 0.5879], ["Al", 0.0043, 0.6894, 0.5719], ["N", 0.5774, 0.8325, 0.9701], ["B", 0.2377, 0.1268, 0.3064], ["N", 0.6705, 0.6366, 0.2083], ["Al", 0.5417, 0.5649, 0.1595], ["O", 0.8134, 0.8824, 0.0175], ["B", 0.0602, 0.2199, 0.2443], ["B", 0.3141, 0.3192, 0.9762], ["B", 0.4007, 0.3527, 0.7878], ["B", 0.6953, 0.7578, 0.2127], ["N", 0.067, 0.5368, 0.2038], ["O", 0.6131, 0.8441, 0.2095], ["Al", 0.8578, 0.3502, 0.1602], ["N", 0.4954, 0.0633, 0.8795], ["N", 0.4361, 0.691, 0.8162], ["O", 0.062, 0.6879, 0.436], ["B", 0.5354, 0.188, 0.1954], ["Al", 0.4627, 0.9305, 0.9534], ["O", 0.9429, 0.0435, 0.0128], ["N", 0.2317, 0.6304, 0.3246], ["Al", 0.5494, 0.6837, 0.9268], ["B", 0.9434, 0.1354, 0.085], ["O", 0.052, 0.0777, 0.5591], ["B", 0.9781, 0.6373, 0.9205], ["N", 0.8111, 0.7594, 0.2537], ["B", 0.1498, 0.0836, 0.1136], ["O", 0.8122, 0.3823, 0.4968], ["B", 0.2568, 0.8906, 0.5112], ["O", 0.8875, 0.5623, 0.8831], ["Al", 0.7251, 0.7618, 0.6563], ["Al", 0.3555, 0.5406, 0.5884], ["Al", 0.7262, 0.4503, 0.3842], ["N", 0.1494, 0.2045, 0.3296], ["O", 0.1277, 0.1979, 0.8994], ["O", 0.2069, 0.5576, 0.5971], ["N", 0.1791, 0.0342, 0.0054], ["B", 0.3332, 0.752, 0.8343], ["O", 0.7305, 0.3943, 0.0609], ["O", 0.4752, 0.6567, 0.0624], ["O", 0.9, 0.4852, 0.0961], ["O", 0.2364, 0.076, 0.1969], ["O", 0.513, 0.9687, 0.4622], ["N", 0.6333, 0.2277, 0.1331], ["Al", 0.1085, 0.2814, 0.773], ["B", 0.126, 0.509, 0.6619], ["O", 0.4494, 0.6495, 0.6111], ["Al", 0.8892, 0.2901, 0.3939], ["B", 0.6969, 0.192, 0.6713], ["O", 0.8066, 0.5714, 0.362], ["Al", 0.4004, 0.3842, 0.1763], ["B", 0.7734, 0.6434, 0.2811], ["O", 0.6982, 0.0156, 0.8402], ["B", 0.6158, 0.9213, 0.482], ["N", 0.3545, 0.416, 0.6908], ["B", 0.2645, 0.4316, 0.7835], ["N", 0.1458, 0.4339, 0.7594], ["O", 0.6176, 0.6813, 0.7229], ["N", 0.4308, 0.1926, 0.5769], ["O", 0.2917, 0.3593, 0.0816], ["O", 0.2256, 0.7204, 0.8037], ["O", 0.4407, 0.247, 0.2213], ["O", 0.407, 0.7286, 0.257], ["N", 0.8494, 0.2089, 0.0962], ["O", 0.2041, 0.2095, 0.6785], ["Al", 0.6507, 0.9825, 0.2598], ["Al", 0.2525, 0.891, 0.024], ["Al", 0.3107, 0.288, 0.5994], ["O", 0.6466, 0.8407, 0.5546], ["B", 0.7426, 0.1599, 0.1314], ["B", 0.1407, 0.272, 0.4344], ["O", 0.9248, 0.914, 0.3394], ["B", 0.9075, 0.161, 0.7452], ["O", 0.0024, 0.8163, 0.1827], ["N", 0.2834, 0.9888, 0.5648], ["O", 0.5381, 0.4164, 0.1077], ["O", 0.085, 0.774, 0.6642], ["Al", 0.7824, 0.5238, 0.9936], ["B", 0.7727, 0.3789, 0.6111], ["B", 0.4695, 0.4835, 0.3751], ["B", 0.1742, 0.7119, 0.4086]]}, "structure_after_r2scan": {"lattice_angstrom": [[11.742, 0.079, 0.118], [0.079, 11.865, 0.087], [0.118, 0.087, 11.669]], "sites_fractional": [["O", 0.7953, 0.4514, 0.6929], ["B", 0.9903, 0.1521, 0.5012], ["O", 0.8881, 0.1372, 0.4422], ["O", 0.1548, 0.9982, 0.7791], ["O", 0.223, 0.3202, 0.4762], ["Al", 0.3856, 0.0228, 0.2125], ["B", 0.5939, 0.0632, 0.8078], ["Al", 0.7093, 0.8777, 0.9178], ["B", 0.5083, 0.6678, 0.7078], ["O", 0.077, 0.6752, 0.848], ["O", 0.9916, 0.88, 0.9288], ["O", 0.8002, 0.1383, 0.6882], ["O", 0.0117, 0.5493, 0.6444], ["Al", 0.1722, 0.0575, 0.6482], ["O", 0.0228, 0.2688, 0.4804], ["N", 0.5957, 0.1229, 0.6979], ["N", 0.3282, 0.1897, 0.9581], ["O", 0.1625, 0.7828, 0.0696], ["Al", 0.0572, 0.0101, 0.8875], ["O", 0.339, 0.8485, 0.904], ["B", 0.3501, 0.6335, 0.2804], ["Al", 0.8476, 0.9807, 0.4483], ["Al", 0.4855, 0.7905, 0.1357], ["B", 0.0544, 0.7555, 0.0973], ["O", 0.7467, 0.0618, 0.1825], ["N", 0.235, 0.8085, 0.4416], ["B", 0.9135, 0.8296, 0.2651], ["O", 0.5795, 0.4556, 0.3719], ["O", 0.7009, 0.973, 0.4022], ["Al", 0.8151, 0.9762, 0.7285], ["B", 0.1452, 0.5812, 0.2665], ["B", 0.4227, 0.1596, 0.8759], ["O", 0.6794, 0.602, 0.9463], ["N", 0.4474, 0.2398, 0.7833], ["O", 0.8542, 0.685, 0.6266], ["Al", 0.4011, 0.0596, 0.4966], ["O", 0.6852, 0.2977, 0.6414], ["O", 0.5283, 0.0741, 0.2208], ["B", 0.9937, 0.5601, 0.1185], ["N", 0.415, 0.5202, 0.2617], ["O", 0.7719, 0.8389, 0.781], ["O", 0.9591, 0.2526, 0.7426], ["N", 0.3237, 0.3877, 0.8785], ["B", 0.2172, 0.1388, 0.9451], ["B", 0.9108, 0.9278, 0.996], ["O", 0.9779, 0.299, 0.2627], ["B", 0.1338, 0.7355, 0.7612], ["O", 0.7846, 0.3509, 0.2933], ["N", 0.054, 0.1482, 0.1439], ["Al", 0.8792, 0.5649, 0.7192], ["B", 0.637, 0.3511, 0.0948], ["N", 0.9968, 0.6583, 0.0434], ["O", 0.335, 0.0859, 0.3517], ["O", 0.9322, 0.0548, 0.7947], ["O", 0.3977, 0.4731, 0.4661], ["N", 0.3886, 0.916, 0.1053], ["B", 0.4883, 0.1856, 0.6756], ["O", 0.8455, 0.9377, 0.5887], ["Al", 0.0047, 0.693, 0.5751], ["N", 0.5776, 0.8316, 0.9785], ["B", 0.2386, 0.1285, 0.3024], ["N", 0.6718, 0.6406, 0.2138], ["Al", 0.5445, 0.5673, 0.1696], ["O", 0.8087, 0.8884, 0.024], ["B", 0.0599, 0.2186, 0.2422], ["B", 0.3116, 0.3149, 0.9775], ["B", 0.3937, 0.3451, 0.7841], ["B", 0.6965, 0.7603, 0.2191], ["N", 0.0634, 0.5373, 0.2112], ["O", 0.6142, 0.8472, 0.2145], ["Al", 0.8607, 0.3514, 0.1573], ["N", 0.4906, 0.0586, 0.8786], ["N", 0.451, 0.6949, 0.8164], ["O", 0.0621, 0.6934, 0.4376], ["B", 0.537, 0.1922, 0.1926], ["Al", 0.4615, 0.9267, 0.9546], ["O", 0.9438, 0.0422, 0.0162], ["N", 0.2301, 0.6353, 0.3215], ["Al", 0.5567, 0.6845, 0.9313], ["B", 0.9446, 0.1352, 0.0857], ["O", 0.0479, 0.0778, 0.5591], ["B", 0.9948, 0.6413, 0.9203], ["N", 0.8107, 0.7599, 0.2623], ["B", 0.1502, 0.0812, 0.1127], ["O", 0.8043, 0.376, 0.4995], ["B", 0.2533, 0.8926, 0.5064], ["O", 0.9023, 0.5743, 0.8755], ["Al", 0.7258, 0.7682, 0.6537], ["Al", 0.3522, 0.5371, 0.5909], ["Al", 0.7233, 0.4514, 0.3866], ["N", 0.1483, 0.2034, 0.3271], ["O", 0.1262, 0.197, 0.9001], ["O", 0.2043, 0.5589, 0.6032], ["N", 0.1782, 0.0296, 0.0044], ["B", 0.3457, 0.7547, 0.8267], ["O", 0.7361, 0.3993, 0.0574], ["O", 0.4827, 0.6547, 0.0656], ["O", 0.9083, 0.4825, 0.0908], ["O", 0.239, 0.0791, 0.1927], ["O", 0.51, 0.9693, 0.4507], ["N", 0.6362, 0.2334, 0.1308], ["Al", 0.1025, 0.277, 0.7718], ["B", 0.1218, 0.5086, 0.6663], ["O", 0.4508, 0.6373, 0.6144], ["Al", 0.8865, 0.2907, 0.393], ["B", 0.6933, 0.1888, 0.6736], ["O", 0.8025, 0.572, 0.371], ["Al", 0.4036, 0.3873, 0.1751], ["B", 0.7731, 0.6451, 0.2886], ["O", 0.6953, 0.0152, 0.8425], ["B", 0.6132, 0.9262, 0.4802], ["N", 0.348, 0.408, 0.6871], ["B", 0.2581, 0.4232, 0.7819], ["N", 0.1395, 0.4271, 0.7594], ["O", 0.6261, 0.6729, 0.7073], ["N", 0.4282, 0.189, 0.5733], ["O", 0.2962, 0.3568, 0.0832], ["O", 0.2499, 0.7372, 0.7674], ["O", 0.4454, 0.2532, 0.2247], ["O", 0.4134, 0.7248, 0.2592], ["N", 0.8521, 0.211, 0.0953], ["O", 0.1985, 0.2068, 0.6744], ["Al", 0.6499, 0.9855, 0.2588], ["Al", 0.2528, 0.886, 0.0268], ["Al", 0.306, 0.2848, 0.5941], ["O", 0.6401, 0.8507, 0.5598], ["B", 0.7445, 0.1645, 0.1308], ["B", 0.1377, 0.2706, 0.4308], ["O", 0.9232, 0.9152, 0.3397], ["B", 0.9036, 0.1569, 0.7461], ["O", 0.0019, 0.8145, 0.186], ["N", 0.2802, 0.9882, 0.5609], ["O", 0.5433, 0.4225, 0.1089], ["O", 0.0767, 0.7749, 0.6705], ["Al", 0.7945, 0.5291, 0.99], ["B", 0.7669, 0.3771, 0.6161], ["B", 0.4656, 0.4818, 0.3755], ["B", 0.1733, 0.7179, 0.4056]]}, "run_times": ["r²SCAN and HSE06 on the channel's crystal in our DFT code (8 atoms): 8 s on 16 vCPUs (Intel Xeon).", "melt, quench and vibrations of the glass with PET-MAD, 6 runs (138 atoms): 3,059 to 3,346 s each on 4 vCPUs (AMD EPYC).", "r²SCAN relaxation of the glass in our DFT code, 6 runs (138 atoms): 122 to 780 s each on 16 vCPUs (AMD EPYC, Intel Xeon).", "levels of the glass in our DFT code, once with HSE06 and twice with dielectric-dependent PBE0, 6 runs (138 atoms): 186 to 564 s each on 16 vCPUs (AMD EPYC, Intel Xeon).", "melt and quench of the insulator on the channel with PET-MAD, 10 runs (305 atoms): 953 to 2,760 s each on 16 vCPUs (AMD EPYC, Intel Xeon).", "r²SCAN relaxation of the stack in our DFT code, 10 runs (401 atoms): 177 to 413 s each on 16 vCPUs (AMD EPYC, Intel Xeon)."]}